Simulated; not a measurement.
{"formula": "Cs3Mn2Br8", "space_group": "R-3m", "property": "relaxed structure and formation energy", "method": {"name": "r²SCAN+U+rVV10 (U = 1.7 eV on Mn)", "program": "dft", "known_error": "On oxides and halides with a U in our tests, it missed measured formation enthalpies by 0.03 eV per atom and volumes by 2% on average. Its competing phases and elements may have used any of our builds. Put on one zero, their energies agreed within 0.13 meV per atom in nine of ten, but about one magnetic run in fifty ended in another state."}, "notes": ["A learned potential took the relaxation's first steps, and DFT finished it. No distortion of lower symmetry was looked for, except any that an order of spins or orbitals brings, so the crystal may be unstable against one.", "The hull is built from a list of measured and predicted phases of these elements, in the same method. Most of those were relaxed by a learned potential and then loosely by DFT, which in a few left the potential's cell as it was.", "The energies of the metals with a U, and of O₂, F₂ and Cl₂, each have a shift that is fitted to measured formation enthalpies.", "The states at the Fermi level are averaged over about 0.1 eV.", "A label such as Cs1 counts that element's sites, in the structure's order.", "The formation energy is relative to bcc Cs, Mn's fitted energy and solid Br₂.", "Our list of phases has no other structure of this formula, so none was compared.", "r²SCAN+U+rVV10 can choose the wrong magnetic order, or give one to a crystal that really has none."], "caution": "Some of these results are doubtful; see the notes after them.", "structure": {"cell": {"a": 7.456, "c": 30.054}, "sites": [["Cs", "3a", 0, 0, 0], ["Cs", "6c", 0, 0, 0.2067], ["Mn", "6c", 0, 0, 0.4045], ["Br", "6c", 0, 0, 0.323], ["Br", "18h", 0.1593, 0.8407, 0.1039]], "relaxed_in": "r²SCAN+U+rVV10 (U = 1.7 eV on Mn)", "before_relaxation": {"source": "a calculated one from the Alexandria database", "space_group": "R-3m", "cell": {"a": 7.712, "c": 30.773}, "sites": [["Cs", "3a", 0, 0, 0], ["Cs", "6c", 0, 0, 0.2097], ["Mn", "6c", 0, 0, 0.4072], ["Br", "6c", 0, 0, 0.3282], ["Br", "18h", 0.1635, 0.8365, 0.1029]]}}, "values": {"formation_energy_eV_per_atom": -1.51, "energy_above_hull_meV_per_atom": 81, "band_gap_eV": 0.0, "states_at_fermi_level_per_eV_per_atom": 0.6, "unenhanced_sommerfeld_coefficient_mJ_per_K2_per_mol_of_atoms": 1.42, "density_g_per_cm3": 3.95, "volume_Å3_per_atom": 37.1, "magnetic_order": "ferromagnetic", "kind_of_order_is_decided_in_this_method": false, "net_moment_μB_per_formula_unit": 9.0, "dimensions_of_bonding": 3, "is_polar": false, "nearest_neighbours_Å": {"Mn–Br": 2.45, "Cs–Br": 3.5}, "neighbours": {"Cs1": "12 Br (6 at 3.74 and 6 at 4.32 Å) [distorted CsBr₁₂ icosahedron]", "Cs2": "10 Br (1 at 3.50, 3 at 3.71 and 6 at 3.79 Å)", "Mn": "4 Br at 2.45 Å [MnBr₄ tetrahedron, angles 105 to 114°]", "Br1": "1 Mn at 2.45 Å and 4 Cs (1 at 3.50 and 3 at 4.32 Å)", "Br2": "1 Mn at 2.45 Å and 4 Cs (1 at 3.71, 1 at 3.74 and 2 at 3.79 Å)"}, "lowest_mixture_of_other_formulas": [{"formula": "CsMnBr3", "space_group": "P6_3/mmc", "share_of_atoms": 0.769, "formation_energy_eV_per_atom": -1.643, "structure_is_from": "the Materials Project"}, {"formula": "CsBr3", "space_group": "Pnma", "share_of_atoms": 0.154, "formation_energy_eV_per_atom": -1.102, "structure_is_from": "the Materials Project"}, {"formula": "CsBr", "space_group": "Pm-3m", "share_of_atoms": 0.077, "formation_energy_eV_per_atom": -2.06, "structure_is_from": "the Materials Project"}], "energy_above_that_mixture_meV_per_atom": 81}, "notes_on_the_results": {"notes": ["The magnetic order is undecided, since the lowest states are too close to rank with confidence.", "The Mn ions lie on a symmetry axis and, by a rough count from the net moment, may have their d level partly filled. Uniform strains that split it led to no clearly lower state, but no run started from a Jahn–Teller distortion that alternates from ion to ion. So r²SCAN+U+rVV10 could have missed a gap that needs such a distortion, or an order of the orbitals or charges.", "Occupations of the d shells' natural orbitals, out of 1 for each spin, with U = 1.7 eV on Mn: Mn, majority 1.00 × 2, 0.99, 0.95 × 2 and minority 0.10 × 2, 0.09, 0.04 × 2.", "The electrons with a U may settle in several states, and this is the lowest that a search found in this cell.", "The crystal comes out as a metal with its U, which suits insulators: a U favours moments, and an order of charges or orbitals that would open a gap can be missed."]}, "run_times": {"relaxation_and_ground_state": ["The learned potential PET-OMat, first guess at the structure, which DFT may not use (13 atoms): 8 s on 4 vCPUs (Intel Xeon).", "r²SCAN+U+rVV10 single point, 5 runs (13 atoms, spin-polarised): from 15 s (16 k-points, light settings) to 20 s (49 k-points, light settings) on 4 vCPUs (Intel Xeon), summing to 88 s.", "r²SCAN+U+rVV10 single point, 14 runs (spin-polarised, light settings): from 6 s (13 atoms, 98 k-points) to 4.0 min (52 atoms, 64 k-points) on 16 vCPUs, summing to 8.2 min.", "r²SCAN+U+rVV10 search for the lowest filling of the orbitals, 2 runs (13 atoms, 2×2×2 k-mesh, spin-polarised, light settings): 39 to 88 s each on 4 vCPUs (Intel Xeon).", "r²SCAN+U+rVV10 relaxation, 3 runs (spin-polarised): from 13 s (13 atoms, 196 k-points, 2 steps) to 57 s (13 atoms, 108 k-points, 6 steps) on 16 vCPUs, summing to 1.9 min.", "r²SCAN+U+rVV10 single point with band energies, 2 runs (13 atoms, 196 k-points, spin-polarised): 28 s (bands at 27 k-points) and 38 s (bands at 68 k-points) on 16 vCPUs (Intel Xeon).", "Together these used 3.2 vCPU-hours."]}}